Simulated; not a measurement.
{"formula": "Ca5Pd6Sn6", "space_group": "Im-3m", "property": "relaxed structure and formation energy", "method": {"name": "r²SCAN", "program": "dft", "known_error": "On alloys and other crystals with few anions or none in our tests, it missed measured formation enthalpies by 0.05 eV per atom and volumes by 1.5% on average. Its competing phases and elements may have used any of our builds. Put on one zero, their energies agreed within 0.13 meV per atom in nine of ten, but about one magnetic run in fifty ended in another state."}, "notes": ["A learned potential took the relaxation's first steps, and DFT finished it. No distortion of lower symmetry was looked for, except any that an order of spins or orbitals brings, so the crystal may be unstable against one.", "The values with spin–orbit coupling rest on a further run, with no atom moved. All the others leave it out.", "The hull is built from a list of measured and predicted phases of these elements, in the same method. Most of those were relaxed by a learned potential and then loosely by DFT, which in a few left the potential's cell as it was.", "In our tests the cohesive energies of 22 transition metals missed by 0.4 eV per atom on average, and a compound carries its elements' errors in proportion.", "The states at the Fermi level are averaged over about 0.1 eV.", "A label such as Ca1 counts that element's sites, in the structure's order.", "The formation energy is relative to fcc Ca, fcc Pd (ferromagnetic in r²SCAN, unlike the real metal; the moments lower that metal by about 10 meV per Pd atom) and grey Sn.", "Our list of phases has no other structure of this formula, so none was compared.", "r²SCAN puts grey tin, the reference for Sn, about 0.1 eV per atom too far below white tin, the metal (against the real difference in Mehl et al., arXiv:2010.07168). So a metal's formation energy can be about 0.1 eV too high for each Sn atom, as our fit to measured intermetallics also finds, with a wide scatter. That changes its energy above the hull only where elemental Sn is a competing phase."], "values": {"formation_energy_eV_per_atom": -0.781, "energy_above_hull_meV_per_atom": 22, "cohesive_energy_eV_per_atom": 3.99, "band_gap_eV": 0.0, "states_at_fermi_level_per_eV_per_atom": 0.33, "unenhanced_sommerfeld_coefficient_mJ_per_K2_per_mol_of_atoms": 0.77, "density_g_per_cm3": 6.62, "volume_Å3_per_atom": 22.89, "magnetic_order": "none", "formation_energy_with_spin_orbit_eV_per_atom": -0.778, "band_gap_with_spin_orbit_eV": 0.0, "states_at_fermi_level_with_spin_orbit_per_eV_per_atom": 0.33, "dimensions_of_bonding": 3, "is_polar": false, "nearest_neighbours_Å": {"Pd–Sn": 2.73, "Ca–Sn": 3.13, "Ca–Pd": 3.25}, "neighbours": {"Ca1": "6 Sn at 3.13 Å [octahedron]", "Ca2": "6 Pd at 3.25 Å and 6 Sn at 3.36 Å", "Pd": "4 Sn at 2.73 Å, 4 Pd at 3.25 Å and 4 Ca at 3.25 Å", "Sn": "4 Pd at 2.73 Å, 1 Sn at 2.94 Å and 5 Ca (1 at 3.13 and 4 at 3.36 Å)"}, "shortest_distances_of_other_pairs_Å": {"Ca–Ca": 3.98}, "lowest_mixture_of_other_formulas": [{"formula": "CaPdSn", "space_group": "Pnma", "share_of_atoms": 0.882, "formation_energy_eV_per_atom": -0.843, "structure_is_from": "the Materials Project"}, {"formula": "PdSn", "space_group": "Pnma", "share_of_atoms": 0.118, "formation_energy_eV_per_atom": -0.503, "structure_is_from": "the Materials Project"}], "energy_above_that_mixture_meV_per_atom": 22}, "structure": {"cell": {"a": 9.199}, "sites": [["Ca", "2a", 0, 0, 0], ["Ca", "8c", 0.25, 0.25, 0.25], ["Pd", "12d", 0.25, 0, 0.5], ["Sn", "12e", 0.3403, 0, 0]], "relaxed_in": "r²SCAN", "before_relaxation": {"source": "a guess, made by putting other elements into another crystal's structure, and relaxing or resizing it with learned potentials", "space_group": "Im-3m", "cell": {"a": 9.197}, "sites": [["Ca", "2a", 0, 0, 0], ["Ca", "8c", 0.25, 0.25, 0.25], ["Pd", "12d", 0.25, 0, 0.5], ["Sn", "12e", 0.3391, 0, 0]]}}, "notes_on_the_results": {"notes": ["The relaxed crystal is itself among the listed phases, one built by analogy with a form of Ca₅Pd₆Ge₆.", "No lower state came from starting with parallel spins."]}, "run_times": {"relaxation_and_ground_state": ["The learned potential PET-MAD, first guess at the structure, which DFT may not use (17 atoms): 7 s on 4 vCPUs (Intel Xeon).", "r²SCAN single point, 5 runs (17 atoms): from 12 s (5×5×5 k-mesh, light settings) to 28 s (5×5×5 k-mesh, spin-polarised, light settings) on 4 vCPUs (Intel Xeon), summing to 1.7 min.", "r²SCAN relaxation (17 atoms, 5×5×5 k-mesh, 4 steps): 10 s on 16 vCPUs (Intel Xeon).", "r²SCAN single point with band energies (17 atoms, 5×5×5 k-mesh, bands at 39 k-points): 14 s on 16 vCPUs (Intel Xeon).", "r²SCAN single point with density of states (17 atoms, 4×4×4 k-mesh, 8×8×8 k-mesh for the density of states): 10 s on 16 vCPUs (Intel Xeon).", "r²SCAN+SOC single point with density of states (17 atoms, 4×4×4 k-mesh, 8×8×8 k-mesh for the density of states): 44 s on 16 vCPUs (Intel Xeon).", "Together these used 28 vCPU-minutes."]}}